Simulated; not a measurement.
{"formula": "Fe2Al3", "space_group": "I4/mmm", "property": "surface energy and work function", "of": {"face": "(1 0 3)", "terminations": ["Al, with Fe at 0.49 Å beneath it as cut", "Fe, with Al at 0.59 Å beneath it as cut"]}, "method": {"name": "r²SCAN on a slab", "program": "dft", "known_error": "In our r²SCAN tests on four faces of Fe and Ni, work functions were 0.25 to 1.0 eV too low, and Fe's mean surface energy matched measurement; other magnets' are untested."}, "notes": ["The slab was started in the crystal's magnetic order, and no other was tried at the face.", "The surface stress is rough: in our test on one face of a metal, it went from 0.8 to 1.9 N/m with the mesh and the thickness.", "The moments are sizes, for each element's outermost atoms, however deep those lie. Each is within a sphere whose radius is about 0.4 of its atom's shortest bond, so a change in that bond at the face changes the value by that alone.", "The cut breaks 40.4 Fe–Al (2.43 to 2.97 Å) and 24.2 Al–Al (2.69 to 2.96 Å) bonds per nm², for the two new faces together.", "The slab's two sides differ, so its energy and stress are their means, and any pair of numbers is in the order of the terminations.", "The slab is bare and stoichiometric. A learned potential (PET-OMat) chose its cut and starting positions, from which r²SCAN relaxed it, with its middle held. A reconstruction may have been missed, and no other thickness was tried.", "The remaining notes are on the crystal's structure and ground state.", "r²SCAN puts the magnetic metals Cr, Fe and Co too low in energy beside many of their compounds, so one that has been made can seem unstable, most of all where that element is among its competing phases.", "r²SCAN can give a metal moments that are too large, or that the real one lacks, and can choose the wrong order."], "structure": {"cell": {"a": 2.956, "c": 14.215}, "sites": [["Fe", "4e", 0, 0, 0.3987], ["Al", "2a", 0, 0, 0], ["Al", "4e", 0, 0, 0.1894]], "relaxed_in": "r²SCAN", "starting_structure": "a calculated one from the Alexandria database", "slab": {"atoms": 50, "thickness_A": 12.5, "surface_cell": {"a": 5.91, "b": 8.51, "gamma": 79.9}}}, "values": {"mean_surface_energy_J_per_m2": 2.04, "work_function_eV": [4.23, 4.47], "mean_tensile_surface_stress_averaged_over_directions_N_per_m": 0.8, "outer_atoms_move_out_from_slab_middle_A": [{"Al": -0.14}, {"Fe": -0.15}], "moment_within_spheres_of_topmost_atoms_μB": [{"Fe": 2.28}, {"Fe": 2.66}], "their_moment_within_spheres_in_the_crystal_μB": [{"Fe": 1.23}, {"Fe": 1.23}]}, "ground_state": {"method": "r²SCAN", "program": "dft", "energy_above_hull_meV_per_atom": 56, "magnetic_order": "antiferromagnetic"}, "notes_on_the_results": {"notes": ["Another cut of this face gives 2.12 J/m²."]}, "run_times": {"this_property": ["The learned potential PET-OMat, first guess at the structure, which DFT may not use (10 atoms): 8 s on 4 vCPUs (AMD EPYC).", "The learned potential PET-OMat, screening and relaxations of candidate slabs, 3 runs (at most 96 atoms): from 32 s (1 face) to 1.9 min (14 faces) on 16 vCPUs, summing to 3.5 min.", "r²SCAN relaxation in a fixed cell, 6 runs (spin-polarised, cell with vacuum): from 30 s (20 atoms, 81 k-points, 4 steps) to 8.2 min (50 atoms, 35 k-points, 7 steps) on 16 vCPUs (Intel Xeon), summing to 24 min.", "r²SCAN single point, 10 runs (spin-polarised): from 28 s (20 atoms, 169 k-points, cell with vacuum) to 11 min (40 atoms, 80 k-points, cell with vacuum) on 16 vCPUs (Intel Xeon), summing to 42 min.", "Together these used 18 vCPU-hours.", "These runs were for 6 cuts of its faces together."]}}